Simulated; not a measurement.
{"formula": "CuMgO2", "space_group": "Cmmm", "property": "Bader charges", "method": {"name": "r²SCAN+U (U = 3 eV on Cu), with Bader's analysis of the density", "program": "our DFT code", "known_error": "In our tests on over 100 crystals, our DFT code's and VASP's mean charges of an element differed by 0.01 e in the median, and by about 0.3 e at most, in perchlorates, where our DFT code's match a calculation with all the electrons."}, "notes": ["Sites are numbered by element in the order of the structure's list, and are given only where an element's atoms differ by 0.05 e or more.", "A Bader charge is not an oxidation state: in a salt it's usually smaller, and in an alloy it also counts how the atoms share the space.", "Our own script averages the atoms' charges, and gives any maximum of the density on a bond between two like atoms of a non-metal or metalloid to those atoms.", "Electrons between the atoms, as in an electride, count as an atom's unless the density has a maximum there.", "The remaining notes are on the crystal's structure and ground state.", "r²SCAN+U can choose the wrong magnetic order, or give one to a crystal that really has none."], "caution": "The crystal's structure or ground state is in some doubt; see the notes after the results.", "structure": {"cell": {"a": 5.464, "b": 10.672, "c": 2.864}, "sites": [["Cu", "2a", 0, 0, 0], ["Cu", "2b", 0.5, 0, 0], ["Mg", "4f", 0.25, 0.25, 0.5], ["O", "4i", 0, 0.1748, 0], ["O", "4j", 0, 0.3886, 0.5]], "relaxed_in": "r²SCAN+U (U = 3 eV on Cu)", "starting_structure": "a calculated one from the Alexandria database"}, "values": {"mean_charges_e": {"Cu": 0.92, "Mg": 1.75, "O": -1.33}, "charges_of_unlike_sites_e": {"Cu1": 0.68, "Cu2": 1.16, "O1": -1.48, "O2": -1.19}, "mean_basin_volumes_Å3": {"Cu": 11.5, "Mg": 4.6, "O": 12.8}}, "ground_state": {"method": "r²SCAN+U", "program": "our DFT code", "energy_above_hull_meV_per_atom": 156, "magnetic_order": "antiferromagnetic"}, "notes_on_the_results": {"notes": ["The remaining notes are on the crystal's structure and ground state.", "Another structure of this formula, one from the Materials Project in space group Cmme, lies 127 meV per atom below the crystal.", "The crystal comes out as a metal with its U, which suits insulators: a U favours moments, and an order of charges or orbitals that would open a gap can be missed."]}, "run_times": {"this_property": ["Our DFT code, r²SCAN+U single point with Bader charges (16 atoms, 576 k-points, spin-polarised): 30 s on 16 vCPUs (AMD EPYC)."]}}